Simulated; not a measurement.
{"formula": "Nb3Au", "space_group": "Pm-3n", "property": "Bader charges", "method": {"name": "r²SCAN, with Bader's analysis of the density", "program": "our DFT code", "known_error": "In our tests on over 100 crystals, our DFT code's and VASP's mean charges of an element differed by 0.01 e in the median, and by about 0.3 e at most, in perchlorates, where our DFT code's match a calculation with all the electrons."}, "notes": ["A Bader charge is not an oxidation state: in a salt it's usually smaller, and in an alloy it also counts how the atoms share the space.", "Our own script averages the atoms' charges, and gives any maximum of the density on a bond between two like atoms of a non-metal or metalloid to those atoms.", "Electrons between the atoms, as in an electride, count as an atom's unless the density has a maximum there.", "The values leave out spin–orbit coupling."], "caution": "The crystal's structure or ground state is in some doubt; see the notes after the results.", "values": {"mean_charges_e": {"Nb": 0.59, "Au": -1.77}, "mean_basin_volumes_Å3": {"Nb": 16.1, "Au": 22.7}}, "structure": {"cell": {"a": 5.218}, "sites": [["Nb", "6c", 0.25, 0, 0.5], ["Au", "2a", 0, 0, 0]], "relaxed_in": "r²SCAN", "starting_structure": "a measured one from the Crystallography Open Database"}, "ground_state": {"method": "r²SCAN", "program": "our DFT code", "energy_above_hull_meV_per_atom": 6, "magnetic_order": "ferromagnetic", "kind_of_order_is_decided_in_this_method": false}, "notes_on_the_results": {"notes": ["The remaining notes are on the crystal's structure and ground state.", "The magnetic order is undecided, since the lowest states are too close to rank with confidence. DFT often gives a metal weak moments that the real one lacks, so this one's may not be real."]}, "run_times": {"this_property": ["Our DFT code, r²SCAN single point with Bader charges (8 atoms, 686 k-points, spin-polarised): 24 s on 4 vCPUs (AMD EPYC)."]}}